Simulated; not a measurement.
{"formula": "V5Si4", "space_group": "P4_12_12", "property": "electric field gradients and quadrupole couplings", "method": {"name": "r²SCAN", "program": "dft", "known_error": "In our tests on 74 crystals, none a known magnet or with a U, 83 quadrupole couplings lay typically 10% from the measured ones, but small ones can be far off, and in four salts with nearly degenerate d orbitals Fe's Mössbauer splittings were mostly 1.6 to 3 times too large."}, "notes": ["The gradients are for atoms at rest. Vzz is the tensor's principal value of largest size. A coupling is the size of eQVzz/h, for the isotope's tabulated quadrupole moment Q (Stone, IAEA, INDC(NDS)-0833, 2021). A site's number counts its element's sites in the structure's order.", "The gradients are those of the magnetic state, whose order, uneven filling of the orbitals or slight distortion can give a site a gradient or an asymmetry that the structure's symmetry forbids. Where it makes a site's atoms differ, the largest is given. An NQR line leaves out the hyperfine field of that order, which would split it.", "The remaining notes are on the crystal's structure and ground state.", "r²SCAN can give a metal moments that are too large, or that the real one lacks, and can choose the wrong order."], "caution": "Some of these results are doubtful; see the notes after them.", "values": {"sites": {"V1": {"Vzz_1e21_V_per_m2": 2.62, "asymmetry": 0.06, "Vzz_axis": "at 90° to its shortest bond (to Si)", "isotope": "51V", "quadrupole_coupling_size_MHz": 3.29, "highest_NQR_line_MHz": 0.704}, "V2": {"Vzz_1e21_V_per_m2": 2.69, "asymmetry": 0.63, "Vzz_axis": "at 34° to its shortest bond (to Si)", "isotope": "51V", "quadrupole_coupling_size_MHz": 3.39, "highest_NQR_line_MHz": 0.695}, "V3": {"Vzz_1e21_V_per_m2": 2.22, "asymmetry": 0.3, "Vzz_axis": "at 85° to its shortest bond (to Si)", "isotope": "51V", "quadrupole_coupling_size_MHz": 2.79, "highest_NQR_line_MHz": 0.593}, "Si1": {"Vzz_1e21_V_per_m2": 2.55, "asymmetry": 0.96}, "Si2": {"Vzz_1e21_V_per_m2": -2.99, "asymmetry": 0.69}}}, "structure": {"cell": {"a": 6.383, "c": 11.659}, "sites": [["V", "4a", 0.1654, 0.1654, 0], ["V", "8b", 0.0102, 0.8474, 0.1223], ["V", "8b", 0.0109, 0.3355, 0.2217], ["Si", "8b", 0.0383, 0.3058, 0.8143], ["Si", "8b", 0.137, 0.7928, 0.9188]], "relaxed_in": "r²SCAN", "starting_structure": "a calculated one from the Open Quantum Materials Database"}, "ground_state": {"method": "r²SCAN", "program": "dft", "energy_above_hull_meV_per_atom": 77, "magnetic_order": "ferromagnetic"}, "notes_on_the_results": {"notes": ["By Löwdin's projections, V1's d orbitals hold 4.08 electrons, and dxy + dx²−y² − (dxz + dyz)/2 − dz² is +0.03, with z along the axis of Vzz; V2's d orbitals hold 4.20 electrons, and dxy + dx²−y² − (dxz + dyz)/2 − dz² is +0.11, with z along the axis of Vzz; V3's d orbitals hold 4.05 electrons, and dxy + dx²−y² − (dxz + dyz)/2 − dz² is +0.10, with z along the axis of Vzz. These counts move charge from anions to cations, so they compare only between sites with like neighbours, and to about 0.03 electron. A positive imbalance makes Vzz more positive, but uneven p orbitals, which aren't counted, often outweigh it.", "At Si1 and Si2, a coarser mesh of k-points may change the gradient by up to a quarter, or by 0.04 × 10²¹ V/m² where it is small.", "Where the asymmetry is near 1, Vzz's sign and axis say little."]}, "run_times": {"this_property": ["r²SCAN single point with electric field gradients, 2 runs (36 atoms, spin-polarised): 3.2 min (128 k-points) and 3.6 min (192 k-points) on 16 vCPUs (Intel Xeon).", "r²SCAN single point (36 atoms, 192 k-points, spin-polarised): 4.6 min on 16 vCPUs (Intel Xeon).", "Together these used 3.0 vCPU-hours."]}}